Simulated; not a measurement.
{"series": "addition to dangling bonds, as the crystal changes (reaction: SiH₂(g) → SiH₂*; face: (001)-2×1; cover of the other sites: H; site: the two atoms of one dimer)", "what_changes": "the crystal", "about": "These values are gathered from the members' own records, and the series may have further members that aren't given here. A pair of members is compared in the methods that have both. The methods disagree on it if two put it in opposite orders, each by more than any stated margin, and it's otherwise too close to tell if one is within that margin. Signs are counted likewise. A percentage is null where the mean size is within the margin. Agreement between methods doesn't show that they're right.", "quantities": [{"quantity": "the largest rise on the whole way from the reactants to the products, any desorption included, in eV", "methods_and_checks": [{"for": ["3C-SiC, at the two atoms of one dimer (bare Si and bare Si)"], "about": "Plane-wave PAW DFT on slabs in the DFT code, with no zero-point terms. A learned potential proposed the structures, r²SCAN+rVV10 converged them, and any other method is a single point on those. This sort of step missed our check against measurements. Against the measured activation energy of acetylene's sticking on Si(001), with zero-point terms added and the lowest of our mechanisms, r²SCAN+rVV10 was 0.50 eV too low (311% of its size). On the same structures the error was 0.48 eV (302%) in HSE06-D3(BJ), 0.41 eV (255%) in rev-vdW-DF2, 0.01 eV (6%) in RPBE. An apparent activation energy of sticking is only a rough measure of the saddle's energy from the gas. RPBE has no dispersion term, so can put a state that dispersion binds, as it does a large adsorbed molecule, far too high. The methods' agreement is therefore also counted without it."}, {"for": ["Ge, at the two atoms of one dimer (bare Ge and bare Ge)", "Si, at the two atoms of one dimer (bare Si and bare Si)", "diamond, at the two atoms of one dimer (bare C and bare C)"], "about": "Plane-wave PAW DFT on slabs in the DFT code, with no zero-point terms. A learned potential proposed the structures, r²SCAN+rVV10 converged them, and any other method is a single point on those. This sort of step missed our check against measurements. Against the measured activation energy of acetylene's sticking on Si(001), with zero-point terms added and the lowest of our mechanisms, r²SCAN+rVV10 was 0.50 eV too low (311% of its size). On the same structures the error was 0.48 eV (302%) in HSE06-D3(BJ), 0.41 eV (255%) in rev-vdW-DF2, 0.01 eV (6%) in RPBE. An apparent activation energy of sticking is only a rough measure of the saddle's energy from the gas. RPBE has no dispersion term, so can put a state that dispersion binds, as it does a large adsorbed molecule, far too high. The methods' agreement is therefore also counted without it. A value “on a cluster” is a hybrid's on the slab, corrected to the named method on a cluster that is cut from it, and so isn't independent of that hybrid's."}], "members": [{"member": "3C-SiC, at the two atoms of one dimer (bare Si and bare Si)", "note": "No saddle was found. Its own record lists a doubt.", "r²SCAN+rVV10": 0.0}, {"member": "Ge, at the two atoms of one dimer (bare Ge and bare Ge)", "note": "No saddle was found. Its own record lists a doubt.", "r²SCAN+rVV10": 0.0}, {"member": "Si, at the two atoms of one dimer (bare Si and bare Si)", "note": "No saddle was found. Its own record lists a doubt.", "r²SCAN+rVV10": 0.0}, {"member": "diamond, at the two atoms of one dimer (bare C and bare C)", "note": "No saddle was found. Its own record lists a doubt.", "r²SCAN+rVV10": 0.0}]}, {"quantity": "the reaction energy, in eV", "methods_and_checks": [{"for": ["3C-SiC, at the two atoms of one dimer (bare Si and bare Si)"], "about": "Plane-wave PAW DFT on slabs in the DFT code, with no zero-point terms. A learned potential proposed the structures, r²SCAN+rVV10 converged them, and any other method is a single point on those. This sort of step missed our check against measurements. Against the measured activation energy of acetylene's sticking on Si(001), with zero-point terms added and the lowest of our mechanisms, r²SCAN+rVV10 was 0.50 eV too low (311% of its size). On the same structures the error was 0.48 eV (302%) in HSE06-D3(BJ), 0.41 eV (255%) in rev-vdW-DF2, 0.01 eV (6%) in RPBE. An apparent activation energy of sticking is only a rough measure of the saddle's energy from the gas. RPBE has no dispersion term, so can put a state that dispersion binds, as it does a large adsorbed molecule, far too high. The methods' agreement is therefore also counted without it."}, {"for": ["Ge, at the two atoms of one dimer (bare Ge and bare Ge)", "Si, at the two atoms of one dimer (bare Si and bare Si)", "diamond, at the two atoms of one dimer (bare C and bare C)"], "about": "Plane-wave PAW DFT on slabs in the DFT code, with no zero-point terms. A learned potential proposed the structures, r²SCAN+rVV10 converged them, and any other method is a single point on those. This sort of step missed our check against measurements. Against the measured activation energy of acetylene's sticking on Si(001), with zero-point terms added and the lowest of our mechanisms, r²SCAN+rVV10 was 0.50 eV too low (311% of its size). On the same structures the error was 0.48 eV (302%) in HSE06-D3(BJ), 0.41 eV (255%) in rev-vdW-DF2, 0.01 eV (6%) in RPBE. An apparent activation energy of sticking is only a rough measure of the saddle's energy from the gas. RPBE has no dispersion term, so can put a state that dispersion binds, as it does a large adsorbed molecule, far too high. The methods' agreement is therefore also counted without it. A value “on a cluster” is a hybrid's on the slab, corrected to the named method on a cluster that is cut from it, and so isn't independent of that hybrid's."}], "members": [{"member": "3C-SiC, at the two atoms of one dimer (bare Si and bare Si)", "note": "Its own record lists a doubt.", "r²SCAN+rVV10": -4.01, "HSE06-D3(BJ)": -4.12, "rev-vdW-DF2": -3.57, "RPBE": -3.13}, {"member": "Ge, at the two atoms of one dimer (bare Ge and bare Ge)", "note": "Its own record lists a doubt.", "r²SCAN+rVV10": -3.32, "HSE06-D3(BJ)": -3.28, "rev-vdW-DF2": -2.76, "RPBE": -2.44, "ωB97M-V on a cluster": -2.98}, {"member": "Si, at the two atoms of one dimer (bare Si and bare Si)", "note": "Its own record lists a doubt.", "r²SCAN+rVV10": -3.85, "CCSD(T) on a cluster": -3.52, "HSE06-D3(BJ)": -3.81, "rev-vdW-DF2": -3.43, "RPBE": -3.12, "ωB97M-V on a cluster": -3.47}, {"member": "diamond, at the two atoms of one dimer (bare C and bare C)", "note": "Its own record lists a doubt.", "r²SCAN+rVV10": -4.2, "CCSD(T) on a cluster": -3.92, "HSE06-D3(BJ)": -4.24, "rev-vdW-DF2": -3.81, "RPBE": -3.19, "ωB97M-V": -4.04}], "agreement": {"margin": 0.03, "all methods but RPBE and ωB97M-V on a cluster and CCSD(T) on a cluster": {"on_each_member's_sign": {"agree": 4, "disagree": 0}, "on_each_pair's_order": {"agree": 6, "disagree": 0}}, "all methods": {"on_each_member's_sign": {"agree": 4, "disagree": 0}, "on_each_pair's_order": {"agree": 5, "disagree": 0, "too_close_to_tell": 1}}, "HSE06-D3(BJ) against r²SCAN+rVV10": {"on_each_member's_sign": {"agree": 4, "disagree": 0}, "on_each_pair's_order": {"agree": 6, "disagree": 0}, "mean_difference": -0.0175, "mean_absolute_difference_as_percent_of_the_mean_size": 1.5, "mean_absolute_difference_in_changes_between_members_as_percent_of_their_mean_size": 18.9}, "rev-vdW-DF2 against r²SCAN+rVV10": {"on_each_member's_sign": {"agree": 4, "disagree": 0}, "on_each_pair's_order": {"agree": 6, "disagree": 0}, "mean_difference": 0.453, "mean_absolute_difference_as_percent_of_the_mean_size": 11.8, "mean_absolute_difference_in_changes_between_members_as_percent_of_their_mean_size": 18.9}, "RPBE against r²SCAN+rVV10": {"on_each_member's_sign": {"agree": 4, "disagree": 0}, "on_each_pair's_order": {"agree": 5, "disagree": 0, "too_close_to_tell": 1}, "mean_difference": 0.875, "mean_absolute_difference_as_percent_of_the_mean_size": 22.8, "mean_absolute_difference_in_changes_between_members_as_percent_of_their_mean_size": 30.0}, "ωB97M-V on a cluster against r²SCAN+rVV10": {"on_each_member's_sign": {"agree": 2, "disagree": 0}, "on_each_pair's_order": {"agree": 1, "disagree": 0}, "mean_difference": 0.36, "mean_absolute_difference_as_percent_of_the_mean_size": 10.0, "mean_absolute_difference_in_changes_between_members_as_percent_of_their_mean_size": 7.5}, "CCSD(T) on a cluster against r²SCAN+rVV10": {"on_each_member's_sign": {"agree": 2, "disagree": 0}, "on_each_pair's_order": {"agree": 1, "disagree": 0}, "mean_difference": 0.305, "mean_absolute_difference_as_percent_of_the_mean_size": 7.6, "mean_absolute_difference_in_changes_between_members_as_percent_of_their_mean_size": 14.3}}}]}